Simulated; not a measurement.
{"formula": "KBrF6", "space_group": "R-3m", "property": "point defect", "of": {"defect": "F vacancy"}, "method": {"name": "r²SCAN supercell at one k-point, searched from several starting structures in PBEsol, corrected for its size, and set against HSE06's band edges", "program": "VASP 6.6.1, with our DFT code for the band edges and the permittivity, and pydefect 0.10.1 for the correction", "known_error": "Seven anion vacancies' levels were 0.6 eV from measured ones on average; formation energies were 0.5 eV off for Schottky and Frenkel pairs, nearly all in halides, and a like calculation of neutral oxygen vacancies was 0.8 eV off."}, "notes": ["Charges from +1 to −1 were calculated, in a supercell of 64 atoms whose images lie 10.0 Å apart. There, at one mean-value k-point, away from Γ, VASP relaxed four defect structures with PBEsol, and then, with r²SCAN, the best at each charge that the defect held. A relaxation stops, often at its first step in the second functional, once it is predicted to gain under 4 meV more in the first or 8 meV in the second, and that gain is counted. One that runs out of steps may have up to 50 meV left. The size correction (after Kumagai and Oba) uses a static permittivity of 8.0.", "The remaining notes are on the crystal's structure and ground state.", "The gap of a halide in r²SCAN is typically 25 to 35% too narrow, by our tests."], "caution": "Some of these results are doubtful; see the notes after them.", "values": {"stable_charges": null, "transition_levels": null, "formation_energy_with_fermi_level_at_valence_band_top_eV": null, "formation_energy_with_fermi_level_in_mid_gap_eV": null}, "structure": {"cell": {"a": 7.581, "c": 7.284}, "sites": [["K", "3a", 0, 0, 0], ["Br", "3b", 0, 0, 0.5], ["F", "18h", 0.1149, 0.8851, 0.6538]], "relaxed_in": "r²SCAN", "starting_structure": "a calculated one from the Materials Cloud three-dimensional crystals database, as copied in the data set Massive Atomic Diversity"}, "ground_state": {"method": "r²SCAN", "program": "our DFT code", "energy_above_hull_meV_per_atom": 0, "magnetic_order": "none"}, "notes_on_the_results": {"notes": ["The band edges are HSE06's, by our DFT code, 5.0 eV apart. Aligned by the mean electrostatic potential, HSE06's valence-band top lies 0.57 eV below r²SCAN's, and its conduction-band bottom 0.35 eV above r²SCAN's, whose gap is 4.09 eV with the supercell's settings. Unless it is said below, a deep level stays put while those edges move, so its depth changes by that edge's shift.", "The defect's levels aren't settled, since at a charge of −1 a run didn't finish or didn't settle.", "The study goes on without counting those runs of the defect, so none of the numbers below is settled. That leaves no calculated state at a charge of −1, though one there may be stable. It may lie far lower, so any formation energy below may be far too high, and any charge beyond those that were calculated is a guess. As the Fermi level rises through the gap, the defect's charge goes from +1 to 0. (+1/0) lies 1.75 eV above the valence-band top and 3.25 eV below the conduction-band bottom. A missing state could only deepen the donor level.", "At a charge of +1, its nearest Br (at first 1.88 Å away) moves about 0.3 Å inwards. At a charge of 0, with one unpaired electron and 84% of the atoms' spin on one F and one Br, its nearest Br (at first 1.88 Å away) moves about 0.2 Å inwards.", "Formation energy, not settled: 0.96 eV with the Fermi level in mid-gap (−0.79 eV at the valence-band top and 0.96 eV at the conduction-band bottom), with a chemical potential, counted from the element at 0 K, of −1.02 eV for F, in equilibrium with solid KBrF₄ from the Materials Project. By these energies the crystal can't form from Br₂ and F₂ at 1000 K and 1 bar (−1.08 eV for Br and −1.09 eV for F), so the growth that needs the least of those gases is taken, whether or not it is the best. Where the energy is below zero, the defect would form until it had moved the Fermi level.", "At a charge of +1 the defect can capture an electron from the conduction-band bottom, which frees 3.25 eV. Its luminescence isn't settled, since its levels aren't, so these numbers are only for information. The atoms then move, by 4.7 amu^½ Å in mass-weighted distance, and give 2.42 eV to phonons, so the emission peaks at 0.83 eV. Of that relaxation, 0.52 eV is the correction for the cell's size, mostly for the ions' polarisation beyond it. The motion and its forces are only those within the cell. By the forces that set off that motion, the phonons' mean energy is 53 meV, and so the Huang–Rhys factor is 45. That makes the band 0.85 eV wide at half its height in the cold, and 0.96 eV at 300 K. The two states' parabolas cross 0.07 eV up, which is the classical barrier to capture without light. Any error in HSE06's gap passes into these energies.", "At a charge of −1 at least one starting structure didn't settle, or rearranged the whole cell, and is left out.", "Another form of this crystal is 3 meV per atom lower, so this one may be unstable to a distortion that this supercell can't hold."]}, "run_times": {"this_property": ["Our DFT code, r²SCAN single point (8 atoms, 100 k-points): 4 s on 4 vCPUs (AMD EPYC).", "Our DFT code, HSE06 single point with band energies (8 atoms, 54 k-points, bands at 4 k-points): 19 s on 16 vCPUs (AMD EPYC).", "Our DFT code, r²SCAN single point with band energies (8 atoms, 160 k-points, bands at 4 k-points): 7 s on 4 vCPUs (AMD EPYC).", "Our DFT code, r²SCAN DFPT Γ-point phonons, permittivity and Born charges with their ground state (8 atoms, 100 k-points, further k-points of its own for the field's response): 12 s on 16 vCPUs (AMD EPYC).", "pydefect, finite-size charge corrections, 3 runs: 2 to 4 s each on 4 vCPUs, summing to 8 s.", "Its runs, timed or not, include those on the perfect crystal, and any on an element, but not those behind its hull of competing phases."]}}